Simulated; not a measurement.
{"formula": "RbTl2AuO2", "space_group": "Pnnm", "property": "refractive index and optical absorption", "method": {"name": "r²SCAN+rVV10 by independent particles, moved to HSE06's gap, without excitons, local fields, phonons or spin–orbit coupling", "program": "dft", "known_error": "In our tests on 54 crystals with direct gaps over 1.2 eV, it missed the refractive index measured below the gap by 3% on average, while Abbe numbers were about a quarter too high, and absorption near the edge was often only half the measured."}, "notes": ["If p, d or f levels of Tl and Au form a band edge, spin–orbit coupling mixes them, which can brighten a weak or forbidden transition, though not one that parity forbids, and can shrink the spread between polarisations.", "The onsets share the error of HSE06's gap. In our tests on 150 semiconductors to which it gave 1 to 4 eV, HSE06 missed the measured gap by 0.3 eV on average, and was up to about 1 eV too narrow in ionic ones."], "caution": "Some of these results are doubtful; see the notes after them.", "structure": {"cell": {"a": 6.601, "b": 12.191, "c": 3.535}, "sites": [["Rb", "2a", 0, 0, 0], ["Tl", "4g", 0.3521, 0.2283, 0], ["Au", "2c", 0, 0.5, 0], ["O", "4g", 0.2303, 0.6079, 0]], "relaxed_in": "r²SCAN+rVV10", "starting_structure": "a calculated one, made by putting other elements into a structure from the Materials Project or the Crystallography Open Database and relaxing it with the learned potential PET-OMat"}, "values": {"refractive_index_at_long_wavelengths": 2.42, "electronic_permittivity": 5.84, "refractive_index_at_589_nm": 2.63, "refractive_index_at_589_nm_by_polarisation": {"along a": 2.47, "along b": 2.6, "along c": 2.82}, "birefringence_at_long_wavelengths": 0.139, "birefringence_at_589_nm": 0.35, "abbe_number": null, "onset_of_direct_absorption_at_1_per_μm_eV": 1.43, "onset_above_band_gap_eV": 0.22, "onset_of_direct_absorption_at_10_per_μm_eV": 2.86, "direct_absorption_at_589_nm_per_μm": 2.7, "efficiency_of_an_ideal_solar_cell_0.5_μm_thick_by_direct_absorption_percent": 23.9}, "ground_state": {"method": "r²SCAN+rVV10", "program": "dft", "energy_above_hull_meV_per_atom": 89, "magnetic_order": "none"}, "notes_on_the_results": {"notes": ["Every transition is moved up by 0.61 eV, which makes the least direct gap 1.41 eV, as in HSE06. The band gap in HSE06 is 1.21 eV, and without phonons nothing is absorbed between the two.", "The transition across r²SCAN+rVV10's least direct gap, at Γ, is weak: its Kane energy 2|p|²/m is 0.29 eV, as a mean over polarisations (0.86 along a, 0.00 along b and 0.00 along c). The first transition at that point whose mean Kane energy is 1 eV or more lies 1.53 eV higher.", "Some polarisation reaches 1 per μm at 1.41 eV, and at 2.32 eV all of them do, a spread of 0.91 eV. By axis, it is first reached at 1.41 eV along a, 1.92 eV along b and 2.32 eV along c.", "Up to 8 eV, the mean ε₂, smoothed by 0.1 eV, has a peak of 6.7 at 4.9 eV.", "Light of 589 nm lies above the direct gap, so the index there is the real part of a complex one, which we haven't tested and which can change fast with the wavelength. The mean index rises by 0.2090 from 656 to 486 nm, for an Abbe number of 7.8, which doesn't count, since the crystal absorbs at or near those wavelengths.", "Sunlight (AM1.5G) offers 39.3 mA/cm² above the band gap of 1.21 eV, of which a film 500 nm thick on a mirror, with no reflection at its front, absorbs 28.4 by direct transitions. With only the radiative loss of a perfect absorber with that gap, a film's efficiency would be 23.9%.", "Spin–orbit coupling, which is left out, narrows the least direct gap by 0.11 eV, and may move the onsets by as much.", "The remaining notes are on the crystal's structure and ground state.", "In our tests on compounds of Rh, Ir, Pd, Pt or Au with oxygen or a halogen, so narrow a gap in r²SCAN+rVV10 was typically 45 to 65% narrower than HSE06's, which may itself be too wide."]}, "run_times": {"this_property": ["HSE06 single point with band energies (12 atoms, 64 k-points, bands at 2 k-points): 36 s on 16 vCPUs (Intel Xeon).", "r²SCAN+rVV10 single point with independent-particle optics (12 atoms, 112 k-points, 56-point k-mesh for the optics, 119 bands, k·p interpolation between the k-points): 66 s on 4 vCPUs (Intel Xeon).", "r²SCAN+rVV10 single point with independent-particle optics (12 atoms, 112 k-points, 1 k-point for the optics, 19 empty bands): 40 s on 4 vCPUs (Intel Xeon).", "Together these used 17 vCPU-minutes."]}}